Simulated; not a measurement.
{"formula": "Ca3Ni6As5", "space_group": "Pmmn", "property": "electric field gradients and quadrupole couplings", "method": {"name": "r²SCAN", "program": "our DFT code", "known_error": "In our tests on 74 crystals, 83 quadrupole couplings of various elements lay typically 10% from the measured ones, and within 25% four times in five, though small ones can be far off."}, "notes": ["The gradients are for atoms at rest. Vzz is the tensor's principal value of largest size. A coupling is the size of eQVzz/h, for the isotope's tabulated quadrupole moment Q (Stone, IAEA, INDC(NDS)-0833, 2021). A site's number counts its element's sites in the structure's order.", "The gradient at Ni1, Ni2, Ni3 and Ni4 is less sure than the known error says. In our repeats of gradients over 0.3 × 10²¹ V/m² that passed our other checks, our DFT code's and VASP's sizes differed by over a quarter at 17 of 48 sites of Ni and 12 of 44 of Ir, against 4% of all others."], "caution": "Some of these results are doubtful; see the notes after them.", "values": {"sites": {"Ca1": {"Vzz_1e21_V_per_m2": -0.92, "asymmetry": 0.01, "isotope": "43Ca", "quadrupole_coupling_size_MHz": 0.909, "highest_NQR_line_MHz": 0.195}, "Ca2": {"Vzz_1e21_V_per_m2": 0.61, "asymmetry": 0.51, "isotope": "43Ca", "quadrupole_coupling_size_MHz": 0.604, "highest_NQR_line_MHz": 0.126}, "Ni1": {"Vzz_1e21_V_per_m2": 2.21, "asymmetry": 0.72, "isotope": "61Ni", "quadrupole_coupling_size_MHz": 8.66, "highest_NQR_line_MHz": 4.69}, "Ni2": {"Vzz_1e21_V_per_m2": 1.76, "asymmetry": 0.52, "isotope": "61Ni", "quadrupole_coupling_size_MHz": 6.9, "highest_NQR_line_MHz": 3.6}, "Ni3": {"Vzz_1e21_V_per_m2": 1.77, "asymmetry": 0.42, "isotope": "61Ni", "quadrupole_coupling_size_MHz": 6.94, "highest_NQR_line_MHz": 3.57}, "Ni4": {"Vzz_1e21_V_per_m2": 1.8, "asymmetry": 0.74, "isotope": "61Ni", "quadrupole_coupling_size_MHz": 7.06, "highest_NQR_line_MHz": 3.84}, "As1": {"Vzz_1e21_V_per_m2": 2.46, "asymmetry": 0.12, "Vzz_axis": "along c", "isotope": "75As", "quadrupole_coupling_size_MHz": 18.5, "highest_NQR_line_MHz": 9.27}, "As2": {"Vzz_1e21_V_per_m2": 9.58, "asymmetry": 0.46, "Vzz_axis": "at 68° to its shortest bond (to Ni)", "isotope": "75As", "quadrupole_coupling_size_MHz": 72.0, "highest_NQR_line_MHz": 37.3}, "As3": {"Vzz_1e21_V_per_m2": 1.76, "asymmetry": 0.81, "Vzz_axis": "at 63° to its shortest bond (to Ni)", "isotope": "75As", "quadrupole_coupling_size_MHz": 13.2, "highest_NQR_line_MHz": 7.31}}}, "structure": {"origin_choice": 2, "cell": {"a": 3.89, "b": 11.888, "c": 9.791}, "sites": [["Ca", "2a", 0.25, 0.25, 0.2463], ["Ca", "4e", 0.25, 0.5917, 0.2471], ["Ni", "2b", 0.25, 0.75, 0.0015], ["Ni", "2b", 0.25, 0.75, 0.5176], ["Ni", "4e", 0.25, 0.0785, 0.4927], ["Ni", "4e", 0.25, 0.5637, 0.8883], ["As", "2a", 0.25, 0.25, 0.6134], ["As", "4e", 0.25, 0.1212, 0.9874], ["As", "4e", 0.25, 0.5781, 0.6444]], "relaxed_in": "r²SCAN", "starting_structure": "a calculated one from the Alexandria database"}, "ground_state": {"method": "r²SCAN", "program": "our DFT code", "energy_above_hull_meV_per_atom": 13, "magnetic_order": "none"}, "notes_on_the_results": {"notes": ["By Löwdin's projections, As1's p orbital along the axis of Vzz holds 1.30 electrons, and the two across it 1.34 each on average; As2's p orbital along the axis of Vzz holds 1.20 electrons, and the two across it 1.36 each on average; As3's p orbital along the axis of Vzz holds 1.30 electrons, and the two across it 1.33 each on average. These counts move charge from anions to cations, so they compare only between sites with like neighbours, and to about 0.03 electron. In our tests an imbalance of under 0.2 electron followed the gradient poorly.", "At Ca1, Ca2, Ni1, Ni2, Ni3 and Ni4, a coarser mesh of k-points may change the gradient by up to a quarter, or by 0.04 × 10²¹ V/m² where it is small.", "Where the asymmetry is near 1, Vzz's sign and axis say little."]}, "run_times": {"this_property": ["Our DFT code, r²SCAN single point with electric field gradients, 2 runs (28 atoms): 50 s (240 k-points) and 60 s (126 k-points) on 16 vCPUs (Intel Xeon).", "Our DFT code, r²SCAN single point (28 atoms, 216 k-points): 2.5 min on 16 vCPUs (Intel Xeon).", "Together these used 69 vCPU-minutes."]}}